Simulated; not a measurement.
{"step": "CH3CCHC* → CH3C* + CHC*", "face": "NiSi(111)", "about": "Part of a network of reactions for the thermal atomic layer deposition of NiSi on itself. The slab was cut from the crystal at rev-vdW-DF2's lattice (a = 5.156, b = 3.364, c = 5.600 Å), and is 8.2 Å thick, with its lowest 57% of atoms held and Ni and Si outermost. In rev-vdW-DF2 it had the lowest surface energy, by only 1 to 3%, of 39 endings of 9 low-index faces that aren't polar, each in its smallest cell, at chemical potentials midway between those of the film's equilibria with its two neighbouring solids. In rev-vdW-DF2's tests of this slab with Cl, CO and an adatom, a finer k-mesh than the energies' moved an energy of adsorption by up to 0.01 eV (0.8%), a wider cell (where the site was the same) by 0.009 eV (0.7%), and more held layers by 0.03 eV (2.3%), where the percentages are of those energies' mean size.", "method": "Plane-wave PAW DFT in our DFT code. rev-vdW-DF2 made the structures and vibrations, from starts that learned potentials proposed, and r²SCAN+rVV10, optB88-vdW and RPBE are single points on those structures. optB88-vdW is close kin to rev-vdW-DF2, so their agreement shows little, and RPBE has no dispersion, so it binds large fragments too weakly. A star marks what is adsorbed. Each fragment is alone in its cell on a clean face, where a film that grows is crowded and rough. Energies are electronic, with no zero-point energy unless they say so. The slab is Ni42Si48, with its lowest 51 atoms held, in a cell of 1.16 nm² by 25 Å, with a dipole correction. Its k-mesh is 2×2 shifted for structures and 3×3 shifted for energies, which are extrapolated from a Gaussian smearing of 0.2 eV. Each energy had a search for lower electronic states. rev-vdW-DF2's also tested for a magnet, and the other methods have spin only where it found one. Wavenumbers are with the slab held still, so by the reduced mass the stretch of a bond to one of its atoms is too low, by up to about half where that atom is much the lighter. Reactants and products are each at their lowest found, and apart, from runs that aren't among those timed here. Atoms count as bonded within 1.22 times the sum of their covalent radii plus 0.1 Å, and hollows of different stacking aren't told apart.", "search": "The learned potential PET-MAD began 18 scans and 40 guesses with the bonds half made, and refined the lowest, which it also tried at 24 other places. Another learned potential climbed from 32 copies of the lowest tops. DFT tried 3 of the lowest paths, and a lower one may exist. Moves between sites and conformers are taken to be faster than the step. One calculator jumped between all these structures, which is the likely cause of any warning on its trajectory's energy.", "known_errors": ["Against 15 barriers of small molecules on Ru, Rh, Ir and NiAl, derived from measurements (three are those of functionals that match molecular beams, one of them RPBE), the mean absolute error was 0.41 eV (46% of the mean size) in rev-vdW-DF2, 0.50 (55%) in r²SCAN+rVV10, 0.35 (39%) in optB88-vdW and 0.16 (18%) in RPBE. On average rev-vdW-DF2 put the 7 from the gas 0.56 eV (77%) too low, the 5 splittings on the surface 0.29 eV (31%) too low and the 3 recombinations 0.28 eV (22%) too high. In rev-vdW-DF2, 29 differences between them of over 0.2 eV (0.87 on average) were 58% off, and 86% had the right sign. So rev-vdW-DF2 missed our pass mark (0.2 eV and 25%, with differences under 50% off and 85% right in sign). RPBE met it. Trends between faces are barely tested. No measured case had a halogen, a precursor or a large ligand, or was on Mo or a silicide.", "A random 162 steps were searched again on PET-MAD alone, about three times as hard and from another seed. In rev-vdW-DF2 its top was over 0.1 eV lower (about 14% of a typical barrier) in 24, and that much higher in 11. Only 10 of the lower ones were converged saddles that lead to the products, and those were at most 0.5 eV lower.", "As a test of the program alone, VASP made r²SCAN+rVV10 single points on the same structures for 1099 steps of smaller fragments without spin. Its barriers differed from our DFT code's by a mean 0.004 eV (0.6% of their mean size), and by at most 0.03."], "outcome": "The top is a saddle that was converged on DFT's forces, with a negative curvature along its mode. DFT relaxations from its two sides gave the structures before and after it. Those could stop at 0.05 eV/Å, so either may be a shelf and no true minimum.", "top_above_the_reactants_eV": {"rev-vdW-DF2": 2.01, "r²SCAN+rVV10": 2.09, "optB88-vdW": 1.99, "RPBE": 2.15, "range": "0.16 eV, 8% of their mean size (0.10 eV without RPBE)"}, "reaction_energy_eV": {"rev-vdW-DF2": 0.75, "r²SCAN+rVV10": 0.76, "optB88-vdW": 0.8, "RPBE": 0.87, "range": "0.12 eV, 15% of their mean size (0.05 eV without RPBE)", "signs": "agree"}, "rates": {"about": "By transition-state theory, at kT/h over the highest in free energy of the top and the two sides, with no tunnelling, diffusion or count of equivalent paths. Where two fragments meet, a constant is per site, and is to be multiplied by both coverages. The adsorbate's atoms vibrate harmonically on a rigid slab, with imaginary modes and those under 50 cm⁻¹ raised to that, which understates the entropy of what is loosely bound.", "°C": [200, 300, 400], "forward": {"rev-vdW-DF2_zero_point_change_to_the_top_eV": -0.11, "rev-vdW-DF2_prefactor_over_the_top_at_300_°C_per_s": "4.2e+12", "log10_rate_constant_per_s": {"rev-vdW-DF2": [-7.8, -4.1, -1.6], "r²SCAN+rVV10": [-8.6, -4.8, -2.2], "optB88-vdW": [-7.5, -4.0, -1.4], "RPBE": [-9.2, -5.3, -2.6], "range": [1.7, 1.3, 1.2], "range_without_RPBE": [1.1, 0.8, 0.8]}}, "backward": {"rev-vdW-DF2_zero_point_change_to_the_top_eV": -0.03, "rev-vdW-DF2_prefactor_over_the_top_at_300_°C_per_s": "6.3e+12", "log10_rate_constant_per_s": {"rev-vdW-DF2": [-0.4, 1.9, 3.6], "r²SCAN+rVV10": [-1.1, 1.4, 3.1], "optB88-vdW": [0.4, 2.6, 4.1], "RPBE": [-0.5, 1.8, 3.5], "range": [1.5, 1.2, 1.0], "range_without_RPBE": [1.5, 1.2, 1.0]}}}, "in_rev-vdW-DF2": {"apart": {"CH3CCHC*": "C to 1 Ni and 2 Si; C to 1 Si", "CH3C*": "C to 3 Si", "CHC*": "C to 1 Ni and 2 Si; C to 1 Ni and 1 Si"}, "along_the_path": {"before": {"eV_against_the_top_on_the_structures_mesh": -1.64, "parting_C2–C4_Å": 1.52, "bonded": "C to 1 Ni and 2 Si; C to 1 Si; C to 1 Ni and 1 Si"}, "top": {"eV_against_the_top_on_the_structures_mesh": 0.0, "parting_C2–C4_Å": 2.73, "bonded": "C to 1 Ni and 2 Si; C to 1 Si; C to 1 Ni and 1 Si"}, "after": {"eV_against_the_top_on_the_structures_mesh": -0.37, "parting_C2–C4_Å": 3.3, "bonded": "C to 1 Ni and 2 Si; C to 1 Ni and 1 Si; C to 2 Ni and 1 Si"}}, "at_the_top": {"bonds_to_the_slab_Å": {"C1–Si(s)": [1.86, 1.91], "C1–Ni(s)": [2.13], "C2–Si(s)": [1.85], "C4–Si(s)": [1.81], "C4–Ni(s)": [1.86]}, "own_bonds_Å": {"C1–C2": 1.44, "C2–H3": 1.09, "C4–C5": 1.49, "C5–H6": 1.1, "C5–H7": 1.1, "C5–H8": 1.1}, "bader_charge_e": -2.99, "bader_charges_e": {"C1": -1.43, "C2": -0.73, "H3": 0.06, "C4": -0.99, "C5": 0.04, "H6": 0.03, "H7": 0.02, "H8": 0.01}, "work_function_eV": {"clean": 4.92, "with_it": 4.51}, "d_band_centre_of_the_bonded_atoms_when_clean_eV": -2.1, "largest_move_of_a_slab_atom_Å": 0.35, "wavenumbers_cm-1": "106i 144 168 203 278 340 386 394 541 574 607 655 938 1008 1066 1108 1119 1330 1404 1419 2904 2967 2969 3066", "structure_Å": "C1 0.00 0.00 0.37; C2 0.26 -1.13 1.21; H3 -0.01 -1.19 2.27; C4 -2.26 -2.16 1.01; C5 -2.38 -2.21 2.50; H6 -3.36 -2.62 2.78; H7 -2.33 -1.20 2.94; H8 -1.60 -2.84 2.97; Ni(s) 0.58 -0.63 -1.57; Si(s) -1.60 0.38 -0.49; Si(s) 1.53 0.99 -0.21; Si(s) 1.31 -2.16 0.07; Si(s) -1.76 -3.39 -0.23; Ni(s) -3.35 -1.21 -0.15"}}, "run_times": ["a search for a fragment's poses with the learned potential PET-MAD (98 atoms): 732 s on 16 vCPUs (AMD EPYC).", "a search for a step's saddles with the learned potential PET-MAD (98 atoms): 905 s on 16 vCPUs (AMD EPYC).", "rev-vdW-DF2 search for a saddle and its ends in our DFT code, with the learned potential PET-MAD choosing the steps, 2 runs (98 atoms): 578 to 667 s each on 16 vCPUs (AMD EPYC).", "rev-vdW-DF2 relaxation of a slab in our DFT code (90 atoms): 40 s on 16 vCPUs (AMD EPYC).", "rev-vdW-DF2 single point on a slab in our DFT code, with a search for lower electronic states, 3 runs (90 to 98 atoms): 27 to 305 s each on 16 vCPUs (AMD EPYC).", "r²SCAN+rVV10 single point on a slab in our DFT code, with a search for lower electronic states, 2 runs (90 to 98 atoms): 126 to 155 s each on 16 vCPUs (AMD EPYC).", "optB88-vdW single point on a slab in our DFT code, with a search for lower electronic states, 2 runs (90 to 98 atoms): 44 to 69 s each on 16 vCPUs (AMD EPYC).", "RPBE single point on a slab in our DFT code, with a search for lower electronic states, 2 runs (90 to 98 atoms): 29 to 50 s each on 16 vCPUs (AMD EPYC).", "searches for saddles and their ends with a learned potential, and not DFT (98 atoms): 21 s on one shared H100.", "rev-vdW-DF2 force constants of an adsorbate by finite differences in our DFT code, 2 runs (98 atoms): 358 to 395 s each on 16 vCPUs (AMD EPYC)."]}